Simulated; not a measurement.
{"formula": "CaMgGa", "space_group": "P-62m", "property": "phonon-limited electrical resistivity", "method": {"name": "Harmonic phonons and their coupling to the electrons by linear response in r²SCAN, without spin–orbit coupling, and then the Boltzmann equation, whose result our own script scales to the converged plasma energy", "program": "dft", "known_error": "In our tests it gave 0.35 to 1.6 times the measured resistivities of 37 compounds, and typically 0.85 times."}, "notes": ["Ca and Mg are ordered here on sites with like surroundings, over which a real sample may mix them at random. The resistivity is the ordered model's. Scattering by disorder is left out, and can far outweigh the phonons', so the disordered alloy's may be many times higher.", "The mesh of phonons stands for a supercell 13 Å wide. The electrons' smearing of 0.4 eV, with which the phonons were calculated, can hide a weak charge-density wave. For the sums over the Fermi surface, the phonons and their coupling were interpolated onto a much denser mesh.", "The resistivity that is given without an axis is the inverse of the conductivity's mean over directions, the mean free path is a mean too, and the plasma energy a root mean square.", "In our tests on 20 superconductors, λ in r²SCAN was typically 1.5 times the value inferred from experiment."], "values": {"resistivity_300K_microohm_cm": 27, "resistivity_by_axis_300K_microohm_cm": {"a": 39, "c": 17}, "resistivity_rise_300K_percent_per_K": 0.36, "resistivity_77K_microohm_cm": 4.6, "resistivity_of_8nm_wire_along_best_of_three_axes_300K_microohm_cm": 21, "current_weighted_mean_free_path_300K_nm": 6.4, "drude_lifetime_300K_fs": 11, "electronic_thermal_conductivity_by_wiedemann_franz_300K_W_per_m_K": 27, "plasma_energy_eV": 4.1, "plasma_energy_by_axis_eV": {"a": 3.3, "c": 5.4}, "root_mean_square_fermi_speed_1e6_m_per_s": 0.52, "states_of_both_spins_at_fermi_level_per_eV_per_atom": 0.59, "electron_phonon_coupling_lambda": 0.36, "transport_electron_phonon_coupling": 0.4, "phonon_energy_below_which_half_of_the_transport_coupling_lies_meV": 14, "phonon_energy_below_which_half_of_the_resistivity_at_77K_lies_meV": 12}, "structure": {"cell": {"a": 7.679, "c": 4.271}, "sites": [["Ca", "3f", 0.4147, 0, 0], ["Mg", "3g", 0.7566, 0, 0.5], ["Ga", "1a", 0, 0, 0], ["Ga", "2d", "1/3", "2/3", 0.5]], "relaxed_in": "r²SCAN", "starting_structure": "a calculated one from the Alexandria database"}, "ground_state": {"method": "r²SCAN", "program": "dft", "energy_above_hull_meV_per_atom": 0, "magnetic_order": "none"}, "notes_on_the_results": {"notes": ["In μΩ cm, the resistivity is 1207 times the transport coupling, λ_tr, over the square of the plasma energy in eV, times 0.96 for how fully 300 K excites the phonons, and times 1.00 for the rest: the current favours the states that scatter least, and the bands change within kT of the Fermi level. The rise with temperature and the value at 77 K are by Ziman's formula, which at 77 K lay 10 to 80% above the full Boltzmann equation in our tests.", "The wire is a square one along c, the best of three directions at right angles, whose walls scatter every electron diffusely. Wires in other directions may differ: in our two tests on cubic metals, they gave up to 7% more in NiAl, and about twice as much in ReO₃.", "The mean free path isn't scaled to the converged plasma energy, and its convergence with the mesh for the Fermi surface wasn't checked. With an eighth of the points on the mesh for the Fermi surface, the resistivity comes out 1% higher, and the wire's differs by 1%. The full mesh's density of states is within 3% of the converged one. The phonons' own mesh wasn't refined. At q = (0, 0, 0.5) and q = (0.5, 0, 0.5) in the reciprocal axes of the cell that is given, where a distortion would double the primitive cell, the phonons are merely interpolated, so an instability there could be missed."]}, "run_times": {"this_property": ["r²SCAN single point, 2 runs (9 atoms): 13 s (54 k-points) and 39 s (588 k-points) on 4 vCPUs (Intel Xeon).", "r²SCAN relaxation (9 atoms, 225 k-points, 2 steps): 23 s on 4 vCPUs (Intel Xeon).", "r²SCAN DFPT electron–phonon coupling with its ground state, Boltzmann resistivity and Eliashberg equations (9 atoms, 324 k-points, 12-point q-mesh, 6,144-point fine k- and q-mesh): 13 min on 60 vCPUs (Intel Xeon).", "Together these used 13 vCPU-hours."]}}